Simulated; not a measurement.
{"formula": "CaIrVO6", "space_group": "C2/c", "property": "Bader charges", "method": {"name": "r²SCAN, with Bader's analysis of the density", "program": "our DFT code", "known_error": "In our tests on over 100 crystals, our DFT code's and VASP's mean charges of an element differed by 0.01 e in the median, and by about 0.3 e at most, in perchlorates, where our DFT code's match a calculation with all the electrons."}, "notes": ["A Bader charge is not an oxidation state: in a salt it's usually smaller, and in an alloy it also counts how the atoms share the space.", "Our own script averages the atoms' charges, and gives any maximum of the density on a bond between two like atoms of a non-metal or metalloid to those atoms.", "The values leave out spin–orbit coupling.", "The remaining notes are on the crystal's structure and ground state.", "With spin–orbit coupling a gap in r²SCAN is usually too narrow, so it needn't be nearer the real one than the gap without.", "The magnetic orders were compared without spin–orbit coupling, which is strong on Ir, and can change which is lowest.", "r²SCAN can choose the wrong magnetic order, or give one to a crystal that really has none."], "caution": "The crystal's structure or ground state is in some doubt; see the notes after the results.", "values": {"mean_charges_e": {"Ca": 1.67, "Ir": 2.05, "V": 2.29, "O": -1.0}, "mean_basin_volumes_Å3": {"Ca": 12.2, "Ir": 11.3, "V": 6.3, "O": 13.5}}, "structure": {"cell": {"a": 4.964, "b": 8.633, "c": 10.358, "beta": 92.41}, "sites": [["Ca", "4a", 0, 0, 0], ["Ir", "4e", 0, 0.3394, 0.25], ["V", "4e", 0, 0.64, 0.25], ["O", "8f", 0.1285, 0.4931, 0.6339], ["O", "8f", 0.172, 0.1799, 0.6527], ["O", "8f", 0.1855, 0.1765, 0.153]], "relaxed_in": "r²SCAN", "starting_structure": "a calculated one from the Alexandria database"}, "ground_state": {"method": "r²SCAN", "program": "our DFT code", "energy_above_hull_meV_per_atom": 123, "magnetic_order": "antiferromagnetic"}, "notes_on_the_results": {"notes": ["The remaining notes are on the crystal's structure and ground state.", "The crystal's relaxation began in space group P-31c with 18 atoms in the primitive cell, and didn't keep that symmetry.", "The pattern of the opposed spins is in doubt, since the order that was lowest in rougher runs seems to lack a change of structure by which the ground state gained.", "Against the structure on which the magnetic orders were first compared, the lowest one's relaxation strains the crystal by up to 2.3% and shifts atoms by up to 0.23 Å.", "The ground state's band edges weren't searched for again with spin–orbit coupling, so its gap with that may be too wide.", "Without a U, the gap in r²SCAN of a compound with moments on an open d shell can be several times too narrow."]}, "run_times": {"this_property": ["Our DFT code, r²SCAN single point with Bader charges (36 atoms, 96 k-points, spin-polarised): 59 s on 16 vCPUs (AMD EPYC)."]}}